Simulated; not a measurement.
{"formula": "Sr8As2P3", "space_group": "Cmmm", "property": "Bader charges", "method": {"name": "r²SCAN+rVV10, with Bader's analysis of the density", "program": "our DFT code", "known_error": "In our tests on over 100 crystals, our DFT code's and VASP's mean charges of an element differed by 0.01 e in the median, and by about 0.3 e at most, in perchlorates, where our DFT code's match a calculation with all the electrons."}, "notes": ["Sites are numbered by element in the order of the structure's list, and are given only where an element's atoms differ by 0.05 e or more.", "A Bader charge is not an oxidation state: in a salt it's usually smaller, and in an alloy it also counts how the atoms share the space.", "Our own script averages the atoms' charges, and gives any maximum of the density on a bond between two like atoms of a non-metal or metalloid to those atoms.", "Electrons between the atoms, as in an electride, count as an atom's unless the density has a maximum there."], "caution": "The crystal's structure or ground state is in some doubt; see the notes after the results.", "structure": {"cell": {"a": 10.567, "b": 14.907, "c": 5.207}, "sites": [["Sr", "4i", 0, 0.1255, 0], ["Sr", "4i", 0, 0.3875, 0], ["Sr", "8q", 0.2344, 0.3803, 0.5], ["As", "4j", 0, 0.237, 0.5], ["P", "2c", 0.5, 0, 0.5], ["P", "4g", 0.2256, 0, 0]], "relaxed_in": "r²SCAN+rVV10", "starting_structure": "a calculated one from the Alexandria database"}, "values": {"mean_charges_e": {"Sr": 1.34, "As": -2.25, "P": -2.08}, "charges_of_unlike_sites_e": {"P1": -1.95, "P2": -2.15}, "mean_basin_volumes_Å3": {"Sr": 22.1, "As": 54.2, "P": 41.6}}, "ground_state": {"method": "r²SCAN+rVV10", "program": "our DFT code", "energy_above_hull_meV_per_atom": 77, "magnetic_order": "ferromagnetic", "kind_of_order_is_decided_in_this_method": false}, "notes_on_the_results": {"notes": ["The remaining notes are on the crystal's structure and ground state.", "The magnetic order is undecided, since no order with opposed spins was tried. DFT often gives a metal weak moments that the real one lacks, so this one's may not be real."]}, "run_times": {"this_property": ["Our DFT code, r²SCAN+rVV10 single point with Bader charges (13 atoms, 240 k-points, spin-polarised): 59 s on 16 vCPUs (AMD EPYC)."]}}